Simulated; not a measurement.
{"material": "amorphous Ti₆₃Nb₂₄La₁₃ oxide", "nominal_atomic_percent": {"La": 4.26, "Nb": 7.86, "O": 67.27, "Ti": 20.62}, "how_its_cells_were_made": "The learned potential PET-MAD-S 1.6 cooled 6 melts of about 99 atoms (starting temperature 2800 to 3600 K) at 61 to 79 K/ps, with its pressure corrected to DFT's, to 45% of their starting temperature, and then to 300 K in a few ps. VASP, in r²SCAN+rVV10 without spin, then relaxed each glass's atoms and volume at 0 K. Springs kept the hot anions from pairing. So fast a quench leaves more disorder than a real glass has, and the composition may really crystallise or unmix.", "cell": "Number 1 of 6. One cell's values scatter about the glass's.", "atoms_in_the_cell": {"La": 4, "Nb": 8, "O": 68, "Ti": 21}, "structure": {"method": "A learned potential's quench, last relaxed in r²SCAN+rVV10 by our DFT code.", "cubic_cell_side_angstrom": 10.885, "positions_angstrom": {"La": [[0.0, 8.25, 3.24], [5.79, 1.21, 8.11], [1.01, 0.45, 5.66], [7.8, 6.18, 4.67]], "Nb": [[9.0, 0.31, 7.87], [8.97, 3.03, 4.98], [10.14, 0.8, 2.4], [7.35, 6.79, 8.53], [6.01, 9.36, 10.62], [2.13, 5.42, 1.99], [8.01, 10.34, 5.06], [4.9, 1.21, 4.03]], "O": [[7.48, 10.62, 9.51], [2.23, 1.51, 7.8], [9.68, 10.39, 3.83], [3.23, 7.47, 8.72], [4.19, 1.54, 2.1], [1.03, 0.77, 2.98], [1.65, 5.19, 4.07], [7.35, 10.58, 6.89], [7.73, 9.11, 0.76], [10.12, 3.17, 9.24], [9.12, 7.66, 8.34], [3.89, 9.29, 6.34], [3.09, 1.0, 4.45], [8.51, 6.69, 10.63], [8.13, 1.97, 8.21], [7.4, 3.67, 5.65], [10.44, 2.6, 1.68], [5.31, 3.66, 7.73], [6.57, 0.18, 4.11], [1.35, 9.16, 7.11], [4.13, 8.94, 10.63], [6.49, 2.89, 9.99], [8.69, 4.22, 3.31], [8.71, 7.33, 2.65], [5.62, 5.87, 9.56], [4.73, 4.03, 0.65], [0.54, 6.81, 8.23], [0.25, 2.75, 5.02], [3.5, 3.92, 5.62], [5.24, 1.71, 5.88], [1.84, 10.06, 9.41], [5.83, 7.61, 0.72], [1.74, 9.45, 4.43], [4.25, 10.14, 3.22], [0.2, 5.31, 10.41], [6.25, 8.35, 9.04], [3.56, 7.37, 4.02], [3.13, 6.44, 0.66], [6.63, 2.78, 1.71], [9.98, 10.56, 9.4], [5.65, 0.28, 0.26], [2.29, 0.47, 0.57], [10.64, 1.35, 7.52], [0.66, 6.45, 2.04], [2.6, 6.29, 6.35], [7.76, 8.59, 4.87], [8.75, 1.81, 3.37], [3.84, 5.03, 2.95], [2.03, 9.26, 1.82], [1.16, 4.25, 7.32], [9.76, 9.87, 6.56], [4.14, 2.13, 9.89], [3.18, 4.83, 9.14], [4.05, 10.66, 8.64], [1.65, 3.89, 1.18], [9.82, 4.78, 5.56], [10.45, 10.19, 1.17], [10.43, 7.44, 5.47], [5.42, 5.45, 5.08], [1.34, 2.37, 10.0], [8.63, 1.05, 0.94], [8.93, 1.29, 5.77], [8.04, 4.97, 8.58], [0.27, 8.12, 10.68], [6.94, 6.77, 6.84], [8.87, 3.92, 0.3], [5.4, 3.09, 3.83], [6.68, 5.66, 2.25]], "Ti": [[3.0, 9.19, 7.98], [8.22, 3.43, 9.44], [10.31, 6.83, 9.84], [8.45, 3.1, 1.91], [3.47, 9.03, 4.57], [8.79, 10.46, 10.82], [2.7, 0.91, 9.52], [5.27, 3.66, 5.83], [1.24, 9.67, 0.25], [10.6, 8.2, 7.02], [2.16, 5.91, 8.0], [0.73, 4.42, 5.46], [0.06, 3.56, 0.07], [7.62, 7.09, 1.27], [4.83, 4.15, 9.45], [5.27, 2.03, 0.58], [2.73, 0.13, 2.38], [0.79, 2.65, 8.26], [3.59, 5.65, 4.81], [4.28, 7.1, 10.39], [5.45, 4.34, 2.3]]}}, "density": {"method": "The volume that VASP's r²SCAN+rVV10 gave after the learned potential's quench.", "known_error": "It was 4% from the measured density (root mean square) in 45 oxide glasses and dense films.", "g_per_cm3": 4.37}, "thermal_conductivity": {"method": "Calculated by the harmonic theory of Allen and Feldman, in r²SCAN+rVV10 without spin, by our plane-wave PAW DFT code. That relaxed the cell's atoms again at its volume, to 0.003 eV/Å, and found its force constants by perturbation theory, at 500 eV and Γ. They were interpolated to 4×4×4 wavevectors, with the long-ranged forces of the Born charges. A mode's diffusivity sums its couplings to the others by the heat flux, and we gave that sum's delta function a Gaussian's standard deviation of 1.1 meV, which is four spacings of the lower half of the modes. The modes have Bose–Einstein statistics, and the structure is frozen at every temperature. Anharmonicity, the long free paths of sound waves, any electrons' heat and a film's interfaces are left out.", "known_error": "It usually reads low, and it failed its check on films. For about 55 bulk oxide glasses at room temperature, it gave a median 0.8 of the measured value, and 0.65 to 1.1 for eight in ten. About a quarter of those were measured as diffusivities, which we multiplied by our own heat capacities. For 19 oxide and nitride films the median was 0.8 too, but that range was 0.5 to 1.6, and it predicted the changes between one laboratory's films no better than assuming none. In–Zn and In–Ga–Zn oxides read 0.45 to 0.75, and no oxide of Hf or Zr could be checked. Other temperatures are nearly unchecked, and the cold values can be much lower still, as Si₃N₄'s was at 100 K.", "at_300_k_w_per_m_k": 0.992, "along_x_y_and_z_at_300_k_w_per_m_k": [0.945, 0.976, 1.06], "by_temperature_w_per_m_k": {"100 K": 0.477, "150 K": 0.672, "200 K": 0.814, "250 K": 0.917, "300 K": 0.992, "400 K": 1.09, "500 K": 1.15, "600 K": 1.18}}, "dielectric_response": {"method": "Perturbation theory in r²SCAN+rVV10 by our DFT code, on a shifted 2×2×2 mesh, with the ions' part from the harmonic modes at Γ. One soft mode can dominate that part in a cell.", "known_error": "These weren't themselves checked against measurements. In 356 oxide cells both constants were a median 2% above those of a method in VASP, whose static constant erred by about 25% against measured oxides. That one was 1.6 to 1.8 times too high for five of nine films with much La or Zr, and only 0.4 to 0.6 of the four highest measured constants, those of Nb₂O₅, SrTa₂O₆, LaLuO₃ and a bismuth borate.", "electronic_dielectric_constant": 4.97, "static_dielectric_constant": 25.4, "mean_born_charges_e": {"La": 4.75, "Nb": 6.09, "O": -2.57, "Ti": 5.09}}, "run_times": ["r²SCAN+rVV10 relaxation, perturbation theory with a field and Allen–Feldman sums in our DFT code (101 atoms): 616 s on 16 vCPUs (AMD EPYC)."]}